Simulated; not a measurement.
{"formula": "ScZrZnAl", "space_group": "P4mm", "property": "relaxed structure and formation energy", "method": {"name": "r²SCAN", "program": "dft", "known_error": "On alloys and other crystals with few anions or none in our tests, it missed measured formation enthalpies by 0.05 eV per atom and volumes by 1.5% on average. Its competing phases and elements may have used any of our builds. Put on one zero, their energies agreed within 0.13 meV per atom in nine of ten, but about one magnetic run in fifty ended in another state."}, "notes": ["A learned potential took the relaxation's first steps, and DFT finished it. No distortion of lower symmetry was looked for, except any that an order of spins or orbitals brings, so the crystal may be unstable against one.", "The hull is built from a list of measured and predicted phases of these elements, in the same method. Most of those were relaxed by a learned potential and then loosely by DFT, which in a few left the potential's cell as it was.", "In our tests the cohesive energies of 22 transition metals missed by 0.4 eV per atom on average, and a compound carries its elements' errors in proportion.", "The states at the Fermi level are averaged over about 0.1 eV.", "Our list of phases has no other structure of this formula, so none was compared."], "caution": "Some of these results are doubtful; see the notes after them.", "values": {"formation_energy_eV_per_atom": -0.422, "energy_above_hull_meV_per_atom": 52, "cohesive_energy_eV_per_atom": 4.12, "band_gap_eV": 0.0, "states_at_fermi_level_per_eV_per_atom": 0.3, "unenhanced_sommerfeld_coefficient_mJ_per_K2_per_mol_of_atoms": 0.71, "density_g_per_cm3": 5.06, "volume_Å3_per_atom": 18.73, "magnetic_order": "ferromagnetic", "kind_of_order_is_decided_in_this_method": false, "net_moment_μB_per_formula_unit": 0.08, "dimensions_of_bonding": 3, "is_polar": true, "nearest_neighbours_Å": {"Sc–Zn": 2.83, "Zr–Zn": 2.9, "Sc–Al": 2.93}, "neighbours": {"Sc": "4 Zn at 2.83 Å, 4 Al at 2.93 Å, 4 Sc at 3.30 Å and 2 Zr at 3.32 and 3.56 Å", "Zr": "4 Zn at 2.90 Å, 4 Al at 2.94 Å, 4 Zr at 3.30 Å and 2 Sc at 3.32 and 3.56 Å", "Zn": "4 Sc at 2.83 Å, 4 Zr at 2.90 Å and 4 Zn at 3.30 Å", "Al": "4 Sc at 2.93 Å, 4 Zr at 2.94 Å and 4 Al at 3.30 Å"}, "shortest_distances_of_other_pairs_Å": {"Zn–Al": 3.37}, "lowest_mixture_of_other_formulas": [{"formula": "Zr4Al3", "space_group": "P6/mmm", "share_of_atoms": 0.35, "formation_energy_eV_per_atom": -0.512, "structure_is_from": "the Materials Project"}, {"formula": "Sc6Zn5Al", "space_group": "Cmmm", "share_of_atoms": 0.3, "formation_energy_eV_per_atom": -0.42, "structure_is_from": "Alexandria"}, {"formula": "ScZn", "space_group": "Pm-3m", "share_of_atoms": 0.2, "formation_energy_eV_per_atom": -0.407, "structure_is_from": "the Materials Project"}, {"formula": "Zr2ZnAl3", "space_group": "R-3m", "share_of_atoms": 0.15, "formation_energy_eV_per_atom": -0.582, "structure_is_from": "the Materials Project"}], "energy_above_that_mixture_meV_per_atom": 52}, "structure": {"cell": {"a": 3.3, "c": 6.882}, "sites": [["Sc", "1a", 0, 0, 0], ["Zr", "1a", 0, 0, 0.4831], ["Zn", "1b", 0.5, 0.5, 0.233], ["Al", "1b", 0.5, 0.5, 0.7428]], "relaxed_in": "r²SCAN", "before_relaxation": {"source": "a calculated one from the Alexandria database", "space_group": "P4mm", "cell": {"a": 3.305, "c": 6.939}, "sites": [["Sc", "1a", 0, 0, 0], ["Zr", "1a", 0, 0, 0.4851], ["Zn", "1b", 0.5, 0.5, 0.2343], ["Al", "1b", 0.5, 0.5, 0.744]]}}, "notes_on_the_results": {"notes": ["The formation energy is relative to hcp Sc (ferromagnetic in r²SCAN, unlike the real metal; the moments lower that metal by about 40 meV per Sc atom), ω-Zr (lower in r²SCAN than its usual form), hcp Zn and fcc Al.", "The magnetic order is undecided, since the lowest states are too close to rank with confidence. DFT often gives a metal weak moments that the real one lacks, so this one's may not be real."]}, "run_times": {"relaxation_and_ground_state": ["The learned potential PET-MAD, first guess at the structure, which DFT may not use (4 atoms): 11 s on 4 vCPUs (Intel Xeon).", "r²SCAN single point, 10 runs: from 5 s (4 atoms, 432 k-points, light settings) to 32 s (8 atoms, 216 k-points, spin-polarised, light settings) on 4 vCPUs (AMD EPYC), summing to 2.0 min.", "r²SCAN relaxation (4 atoms, 486 k-points, spin-polarised, 6 steps): 16 s on 4 vCPUs (AMD EPYC).", "r²SCAN relaxation, 2 runs (4 atoms, 2,744 k-points): 14 s (6 steps) and 22 s (spin-polarised, 5 steps) on 16 vCPUs (AMD EPYC).", "r²SCAN single point with band energies (4 atoms, 2,744 k-points, bands at 270 k-points, spin-polarised): 12 s on 16 vCPUs (AMD EPYC).", "Together these used 23 vCPU-minutes."]}}